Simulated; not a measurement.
{"formula": "NaYTiO4", "space_group": "Pbcm", "property": "phonon spectrum", "method": {"name": "harmonic phonons by finite displacements in r²SCAN", "program": "Our DFT code for the forces and phonopy 4.13 for the interpolation, with our own scripts for the force constants and sums", "known_error": "In our tests of r²SCAN, 11 of 136 crystals with a measured structure had an imaginary mode, and in 7 crystals whose lowest mode was at 20i to 73i cm⁻¹, VASP's lay within 9 cm⁻¹ of it."}, "notes": ["The force constants are from frozen waves at 8 distinct wavevectors, on a superlattice that is at least 10 Å across.", "The LO–TO splitting is from Born charges and ε∞ found by perturbation theory in our DFT code with r²SCAN.", "The optical frequencies at Γ are without the shift of the longitudinal modes.", "The zone's boundary is listed only where a wave doubles the cell.", "The dispersion's lines are in the reciprocal axes of the conventional cell, and run from Γ up to the wave that doubles the primitive cell. A point with * is interpolated, which is least sure for the lowest branches, and can make a real mode imaginary. At ζ = 0 the longitudinal modes have their shift for that direction. A mode with * that lies below the lowest calculated one may be the interpolation's own error.", "A negative frequency is an imaginary one.", "Wavevectors q are in the reciprocal axes of the conventional cell.", "The remaining notes are on the crystal's structure and ground state.", "The gap in r²SCAN is typically 20 to 30% too narrow, by our tests."], "caution": "Some of these results are doubtful; see the notes after them.", "structure": {"cell": {"a": 12.363, "b": 5.375, "c": 5.243}, "sites": [["Na", "4d", 0.0865, 0.0033, 0.25], ["Y", "4d", 0.3937, 0.0248, 0.25], ["Ti", "4d", 0.2366, 0.5089, 0.25], ["O", "4c", 0.2566, 0.25, 0], ["O", "4c", 0.7113, 0.25, 0], ["O", "4d", 0.0969, 0.5482, 0.25], ["O", "4d", 0.4355, 0.4305, 0.25]], "relaxed_in": "r²SCAN", "starting_structure": "a calculated one from the Materials Project"}, "values": {"has_imaginary_modes": true, "most_imaginary_frequency_cm-1": -103, "most_imaginary_at": "Γ", "highest_frequency_cm-1": 916, "optical_frequencies_at_gamma_cm-1": [-103, -60, 27, 54, 88, 95, 99, 103, 112, 120, 122, 134, 136, 143, 155, 157, 158, 162, 165, 170, 173, 176, 176, 176, 181, 182, 190, 198, 203, 211, 214, 221, 230, 241, 242, 246, 248, 257, 259, 274, 277, 281, 294, 306, 318, 319, 323, 325, 326, 335, 343, 355, 375, 379, 391, 398, 422, 459, 464, 464, 465, 470, 479, 507, 512, 530, 532, 532, 536, 559, 592, 592, 593, 627, 628, 768, 769, 840, 848, 848, 908], "highest_longitudinal_frequency_at_gamma_cm-1": 916, "frequencies_at_zone_boundary_cm-1": {"q = (1/2, 0, 0)": [-98, -59, 19, 36, 36, 37, 64, 72, 79, 99, 108, 116, 118, 119, 121, 131, 134, 145, 148, 157, 162, 170, 173, 179, 180, 183, 187, 187, 188, 193, 199, 199, 207, 221, 233, 233, 238, 246, 246, 247, 261, 265, 273, 274, 290, 291, 311, 317, 319, 324, 324, 326, 334, 342, 350, 381, 384, 392, 394, 433, 462, 465, 466, 469, 470, 478, 512, 523, 532, 532, 534, 537, 559, 592, 592, 627, 628, 663, 768, 769, 848, 848, 908, 916], "q = (0, 1/2, 0)": [-95, -95, 37, 37, 69, 69, 92, 92, 94, 94, 108, 108, 129, 129, 136, 136, 141, 141, 147, 147, 160, 160, 165, 165, 177, 177, 195, 195, 209, 209, 216, 216, 222, 222, 233, 233, 239, 239, 250, 250, 254, 254, 305, 305, 319, 319, 331, 331, 349, 349, 354, 354, 366, 366, 371, 371, 378, 378, 393, 393, 403, 403, 461, 461, 478, 478, 487, 487, 547, 547, 568, 568, 576, 576, 585, 585, 730, 730, 804, 804, 842, 842, 864, 864], "q = (1/2, 1/2, 0)": [-93, -93, 23, 23, 77, 77, 84, 84, 94, 94, 114, 114, 129, 129, 131, 131, 140, 140, 146, 146, 164, 164, 167, 167, 181, 181, 192, 192, 202, 202, 217, 217, 222, 222, 232, 232, 238, 238, 254, 254, 256, 256, 304, 304, 316, 316, 332, 332, 350, 350, 357, 357, 362, 362, 371, 371, 379, 379, 393, 393, 402, 402, 459, 459, 479, 479, 488, 488, 547, 547, 569, 569, 576, 576, 583, 583, 730, 730, 804, 804, 845, 845, 863, 863], "q = (0, 0, 1/2)": [48, 48, 92, 92, 104, 104, 108, 108, 116, 116, 119, 119, 133, 133, 144, 144, 153, 153, 161, 161, 162, 162, 170, 170, 180, 180, 188, 188, 211, 211, 220, 220, 225, 225, 234, 234, 257, 257, 263, 263, 271, 271, 298, 298, 306, 306, 325, 325, 351, 351, 358, 358, 361, 361, 365, 365, 390, 390, 392, 392, 433, 433, 437, 437, 470, 470, 491, 491, 522, 522, 567, 567, 584, 584, 584, 584, 740, 740, 787, 787, 844, 844, 856, 856], "q = (1/2, 0, 1/2)": [57, 57, 84, 84, 104, 104, 111, 111, 114, 114, 124, 124, 132, 132, 145, 145, 149, 149, 158, 158, 165, 165, 172, 172, 175, 175, 197, 197, 207, 207, 208, 208, 234, 234, 244, 244, 258, 258, 261, 261, 268, 268, 295, 295, 309, 309, 324, 324, 350, 350, 359, 359, 361, 361, 364, 364, 390, 390, 392, 392, 433, 433, 439, 439, 468, 468, 491, 491, 520, 520, 569, 569, 583, 583, 584, 584, 739, 739, 787, 787, 849, 849, 852, 852], "q = (0, 1/2, 1/2)": [90, 90, 90, 90, 106, 106, 106, 106, 114, 114, 114, 114, 131, 131, 131, 131, 143, 143, 143, 143, 168, 168, 168, 168, 180, 180, 180, 180, 197, 197, 197, 197, 240, 240, 240, 240, 265, 265, 265, 265, 278, 278, 278, 278, 318, 318, 318, 318, 344, 344, 344, 344, 366, 366, 366, 366, 405, 405, 405, 405, 448, 448, 448, 448, 487, 487, 487, 487, 565, 565, 565, 565, 587, 587, 587, 587, 744, 744, 744, 744, 834, 834, 834, 834], "q = (1/2, 1/2, 1/2)": [94, 94, 94, 94, 104, 104, 104, 104, 121, 121, 121, 121, 131, 131, 131, 131, 145, 145, 145, 145, 150, 150, 150, 150, 177, 177, 177, 177, 213, 213, 213, 213, 234, 234, 234, 234, 268, 268, 268, 268, 278, 278, 278, 278, 317, 317, 317, 317, 341, 341, 341, 341, 368, 368, 368, 368, 405, 405, 405, 405, 449, 449, 449, 449, 485, 485, 485, 485, 566, 566, 566, 566, 587, 587, 587, 587, 744, 744, 744, 744, 834, 834, 834, 834]}, "dispersion_cm-1": {"(ζ, 0, 0)": {"ζ = 0": [-103, -60, 0, 0, 0, 27, 54, 88, 95, 99, 103, 112, 120, 122, 134, 135, 143, 157, 158, 161, 165, 167, 170, 173, 175, 176, 177, 181, 182, 190, 198, 203, 211, 214, 226, 230, 241, 246, 248, 257, 259, 270, 274, 277, 281, 294, 306, 318, 319, 323, 325, 326, 335, 343, 357, 375, 379, 391, 398, 436, 459, 464, 465, 470, 472, 479, 512, 527, 530, 532, 532, 536, 559, 592, 592, 627, 628, 663, 768, 769, 848, 848, 908, 916], "ζ = 1/4*": [-101, -60, 16, 23, 30, 39, 47, 82, 84, 99, 113, 114, 120, 121, 130, 134, 134, 143, 152, 160, 162, 171, 172, 177, 179, 181, 182, 183, 188, 191, 198, 200, 205, 224, 227, 232, 236, 246, 248, 259, 260, 261, 273, 276, 287, 292, 309, 318, 319, 323, 325, 326, 335, 343, 354, 378, 382, 391, 396, 434, 460, 465, 465, 470, 471, 479, 512, 525, 532, 532, 532, 537, 559, 592, 592, 627, 628, 663, 768, 769, 848, 848, 908, 916], "ζ = 1/2": [-98, -59, 19, 36, 36, 37, 64, 72, 79, 99, 108, 116, 118, 119, 121, 131, 134, 145, 148, 157, 162, 170, 173, 179, 180, 183, 187, 187, 188, 193, 199, 199, 207, 221, 233, 233, 238, 246, 246, 247, 261, 265, 273, 274, 290, 291, 311, 317, 319, 324, 324, 326, 334, 342, 350, 381, 384, 392, 394, 433, 462, 465, 466, 469, 470, 478, 512, 523, 532, 532, 534, 537, 559, 592, 592, 627, 628, 663, 768, 769, 848, 848, 908, 916]}, "(0, ζ, 0)": {"ζ = 0": [-103, -60, 0, 0, 0, 27, 54, 88, 95, 99, 112, 113, 120, 122, 134, 135, 143, 155, 157, 158, 162, 165, 170, 173, 175, 176, 180, 181, 182, 191, 198, 203, 211, 214, 221, 230, 241, 242, 246, 248, 257, 259, 274, 277, 281, 294, 306, 319, 323, 325, 326, 335, 343, 355, 375, 379, 391, 398, 422, 448, 459, 464, 464, 470, 479, 507, 511, 512, 530, 532, 532, 551, 559, 592, 592, 593, 628, 747, 769, 805, 840, 848, 850, 908], "ζ = 1/4*": [-105, -70, 36, 44, 59, 69, 74, 94, 96, 96, 97, 112, 121, 122, 133, 142, 146, 148, 153, 163, 168, 168, 171, 172, 175, 178, 179, 179, 185, 201, 202, 209, 212, 218, 221, 228, 237, 239, 248, 249, 266, 271, 292, 293, 294, 295, 309, 330, 331, 334, 344, 347, 348, 351, 367, 368, 388, 403, 425, 427, 439, 443, 447, 459, 481, 483, 488, 508, 539, 539, 550, 569, 573, 585, 585, 589, 680, 745, 784, 806, 835, 851, 855, 887], "ζ = 1/2": [-95, -95, 37, 37, 69, 69, 92, 92, 94, 94, 108, 108, 129, 129, 136, 136, 141, 141, 147, 147, 160, 160, 165, 165, 177, 177, 195, 195, 209, 209, 216, 216, 222, 222, 233, 233, 239, 239, 250, 250, 254, 254, 305, 305, 319, 319, 331, 331, 349, 349, 354, 354, 366, 366, 371, 371, 378, 378, 393, 393, 403, 403, 461, 461, 478, 478, 487, 487, 547, 547, 568, 568, 576, 576, 585, 585, 730, 730, 804, 804, 842, 842, 864, 864]}, "(0, 0, ζ)": {"ζ = 0": [-103, 0, 0, 0, 27, 54, 57, 95, 99, 103, 112, 120, 122, 134, 135, 142, 153, 155, 157, 158, 162, 165, 170, 173, 175, 177, 177, 181, 182, 190, 198, 203, 211, 214, 221, 230, 241, 242, 246, 248, 259, 259, 274, 277, 281, 294, 306, 318, 319, 325, 326, 335, 343, 355, 375, 379, 391, 398, 422, 459, 463, 464, 464, 465, 470, 479, 507, 512, 530, 532, 536, 536, 559, 592, 593, 627, 628, 762, 768, 769, 840, 848, 848, 908], "ζ = 1/4*": [-58, 39, 56, 66, 81, 89, 91, 103, 110, 116, 116, 118, 129, 130, 135, 139, 152, 155, 160, 165, 171, 173, 174, 176, 184, 184, 185, 191, 197, 201, 206, 207, 217, 217, 218, 229, 231, 241, 257, 265, 268, 271, 277, 297, 302, 303, 306, 315, 315, 330, 339, 342, 358, 360, 363, 373, 403, 403, 418, 432, 440, 444, 445, 465, 473, 479, 481, 507, 516, 535, 548, 552, 562, 580, 615, 615, 670, 764, 773, 779, 840, 847, 847, 885], "ζ = 1/2": [48, 48, 92, 92, 104, 104, 108, 108, 116, 116, 119, 119, 133, 133, 144, 144, 153, 153, 161, 161, 162, 162, 170, 170, 180, 180, 188, 188, 211, 211, 220, 220, 225, 225, 234, 234, 257, 257, 263, 263, 271, 271, 298, 298, 306, 306, 325, 325, 351, 351, 358, 358, 361, 361, 365, 365, 390, 390, 392, 392, 433, 433, 437, 437, 470, 470, 491, 491, 522, 522, 567, 567, 584, 584, 584, 584, 740, 740, 787, 787, 844, 844, 856, 856]}}, "density_of_states": {"bin_width_cm-1": 50, "percent_of_modes": [1, 6, 13, 13, 10, 8, 9, 7, 5, 6, 3, 6, 1, 0, 2, 3, 3, 2, 0], "percent_imaginary": 1.0}, "mean_frequency_cm-1": null, "zero_point_energy_meV_per_atom": null, "vibrational_entropy_J_per_K_mol_atoms": null, "isochoric_heat_capacity_J_per_K_mol_atoms": null}, "ground_state": {"method": "r²SCAN", "program": "our DFT code", "energy_above_hull_meV_per_atom": 21, "magnetic_order": "none"}, "notes_on_the_results": {"notes": ["There are imaginary modes at 4 of the 8 wavevectors that were calculated. The lowest calculated mode is 103i cm⁻¹ at Γ. It has 68% of its kinetic energy on O and 31% on Y, and moves the atoms mostly along c. O moves furthest. So the crystal would distort at 0 K, unless zero-point motion prevents it. Heat can make such a structure stable, which harmonic phonons can't show.", "The sums over the modes don't count as values, since they need every mode to be real. With every imaginary mode, which is 1.0% of all, taken as a real one of the same size, the sums over the zone give a mean frequency of 331 cm⁻¹, a zero-point energy of 61.6 meV per atom, and at 298 K an entropy of 21.9 and a heat capacity of 19.7 J/(K·mol of atoms). The lowest gap in the spectrum runs from 806 to 831 cm⁻¹."]}, "run_times": {"this_property": ["Our DFT code, r²SCAN single point (28 atoms, 64 k-points): 30 s on 4 vCPUs (AMD EPYC).", "Our DFT code, r²SCAN single point, 112 runs: from 15 s (28 atoms, 64 k-points) to 67 s (56 atoms, 32 k-points) on 16 vCPUs, summing to 56 min.", "Our DFT code, r²SCAN DFPT permittivity and Born charges with their ground state (28 atoms, 48 k-points, further k-points of its own for the field's response): 30 s on 16 vCPUs (AMD EPYC).", "phonopy, phonon spectrum and thermal properties from given force constants (28 atoms): 5 s on 4 vCPUs (AMD EPYC).", "phonopy, phonon density of states from given force constants (28 atoms): 2 s on 4 vCPUs (AMD EPYC).", "phonopy, phonon dispersion from given force constants (28 atoms): 2 s on 4 vCPUs (AMD EPYC).", "Together these used 15 vCPU-hours."]}}